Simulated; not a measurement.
{"formula": "C17H14O7", "space_group": "P-1", "property": "spin–orbit splittings at the band edges", "method": {"name": "r²SCAN with spin–orbit coupling", "program": "dft", "known_error": "In our tests on 11 semiconductors with no atom heavier than tellurium, r²SCAN's split-off energies were typically 5% under the measured ones (in Carrier and Wei, arXiv:cond-mat/0403409), while its gaps are usually too narrow, and its spin splittings have had only one test against measurement (Sakano et al., arXiv:1205.3005)."}, "notes": ["The bands, and so the gap, were made self-consistent with spin–orbit coupling, with no atom moved.", "The crystal has an inversion, which with time reversal keeps every level twofold, so no band's spins are split.", "Coordinates of k are in the reciprocal axes of the conventional cell.", "The remaining notes are on the crystal's structure and ground state.", "In a crystal of molecules, the gap in r²SCAN+rVV10 was typically 35 to 45% narrower than by G₀W₀ in our tests."], "values": {"r²SCAN_gap_without_the_coupling_eV": 2.07, "r²SCAN_gap_with_the_coupling_eV": 2.07, "valence_top_at": "Γ", "conduction_bottom_at": "zone-boundary point k = (0, 0.5, −0.5)", "valence_spin_splitting_meV": 0, "valence_spin_splitting_coefficient_α_eV_Å": 0, "conduction_spin_splitting_meV": 0, "conduction_spin_splitting_coefficient_α_eV_Å": 0}, "structure": {"cell": {"a": 6.554, "b": 8.432, "c": 13.538, "alpha": 101.32, "beta": 104.64, "gamma": 96.89}, "sites": [["C", "2i", 0.0103, 0.0301, 0.3182], ["C", "2i", 0.0165, 0.808, 0.6523], ["C", "2i", 0.0734, 0.262, 0.6912], ["C", "2i", 0.0737, 0.7159, 0.2468], ["C", "2i", 0.1044, 0.0988, 0.6558], ["C", "2i", 0.1229, 0.252, 0.0367], ["C", "2i", 0.1611, 0.7754, 0.594], ["C", "2i", 0.188, 0.848, 0.2272], ["C", "2i", 0.251, 0.0617, 0.5972], ["C", "2i", 0.2771, 0.9014, 0.5657], ["C", "2i", 0.3123, 0.3642, 0.3698], ["C", "2i", 0.3199, 0.1313, 0.9266], ["C", "2i", 0.3527, 0.8508, 0.173], ["C", "2i", 0.3814, 0.9879, 0.8809], ["C", "2i", 0.4216, 0.2836, 0.9218], ["C", "2i", 0.4174, 0.7081, 0.1278], ["C", "2i", 0.458, 0.0032, 0.1674], ["H", "2i", 0.0046, 0.2064, 0.0727], ["H", "2i", 0.0228, 0.4891, 0.244], ["H", "2i", 0.0601, 0.3368, 0.9901], ["H", "2i", 0.1314, 0.548, 0.6004], ["H", "2i", 0.2698, 0.3154, 0.0979], ["H", "2i", 0.3022, 0.8702, 0.8855], ["H", "2i", 0.3346, 0.4282, 0.451], ["H", "2i", 0.3429, 0.5896, 0.1323], ["H", "2i", 0.3206, 0.2868, 0.6041], ["H", "2i", 0.3779, 0.4467, 0.3284], ["H", "2i", 0.3873, 0.8719, 0.5201], ["H", "2i", 0.3892, 0.2567, 0.3671], ["H", "2i", 0.3723, 0.3957, 0.954], ["H", "2i", 0.4122, 0.1155, 0.2016], ["O", "2i", 0.0858, 0.3162, 0.3159], ["O", "2i", 0.0955, 0.5601, 0.2094], ["O", "2i", 0.1512, 0.0019, 0.2623], ["O", "2i", 0.1626, 0.1102, 0.9729], ["O", "2i", 0.1707, 0.3862, 0.6712], ["O", "2i", 0.1959, 0.622, 0.5646], ["O", "2i", 0.3658, 0.1845, 0.5735]], "relaxed_in": "r²SCAN+rVV10", "starting_structure": "a measured one from the Crystallography Open Database"}, "ground_state": {"method": "r²SCAN+rVV10", "program": "dft", "energy_above_hull_meV_per_atom": 260, "magnetic_order": "none"}, "notes_on_the_results": {"notes": ["Without the coupling, neither edge is a threefold level that lies clear of the other bands, so no split-off energy is given."]}, "run_times": {"this_property": ["r²SCAN single point, 2 runs (76 atoms): 9 s (18 k-points) and 27 s (72 k-points) on 16 vCPUs (AMD EPYC).", "r²SCAN single point with band energies, 2 runs (76 atoms, 18 k-points): 18 s (bands at 29 k-points) and 44 s (bands at 89 k-points) on 16 vCPUs (AMD EPYC).", "r²SCAN+SOC single point with band energies (76 atoms, 18 k-points, with a search for the band edges over many further k-points): 34 s on 16 vCPUs (AMD EPYC).", "Together these used 35 vCPU-minutes."]}}